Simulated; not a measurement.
{"formula": "Y3NiSn3", "space_group": "C2/m", "property": "electric field gradients and quadrupole couplings", "method": {"name": "r²SCAN", "program": "our DFT code", "known_error": "In our tests on 74 crystals, 83 quadrupole couplings of various elements lay typically 10% from the measured ones, and within 25% four times in five, though small ones can be far off."}, "notes": ["The gradients are for atoms at rest. Vzz is the tensor's principal value of largest size. A coupling is the size of eQVzz/h, for the isotope's tabulated quadrupole moment Q (Stone, IAEA, INDC(NDS)-0833, 2021). A site's number counts its element's sites in the structure's order.", "Spin–orbit coupling is left out, which can move the gradients at and beside Sn. In our tests it moved some heavy elements' by next to nothing, and Bi's in Bi₂Se₃ by over half.", "The gradient at Ni is less sure than the known error says. In our repeats of gradients over 0.3 × 10²¹ V/m² that passed our other checks, our DFT code's and VASP's sizes differed by over a quarter at 17 of 48 sites of Ni and 12 of 44 of Ir, against 4% of all others."], "structure": {"cell": {"a": 11.089, "b": 4.448, "c": 14.763, "beta": 109.8}, "sites": [["Y", "4i", 0.027, 0, 0.384], ["Y", "4i", 0.0934, 0, 0.9194], ["Y", "4i", 0.2436, 0, 0.2338], ["Ni", "4i", 0.2562, 0, 0.6076], ["Sn", "4i", 0.3488, 0, 0.4584], ["Sn", "4i", 0.3673, 0, 0.9232], ["Sn", "4i", 0.4645, 0, 0.7585]], "relaxed_in": "r²SCAN", "starting_structure": "a calculated one from the Alexandria database"}, "values": {"sites": {"Y1": {"Vzz_1e21_V_per_m2": 2.04, "asymmetry": 0.53}, "Y2": {"Vzz_1e21_V_per_m2": 1.91, "asymmetry": 0.5}, "Y3": {"Vzz_1e21_V_per_m2": -1.08, "asymmetry": 0.47}, "Ni": {"Vzz_1e21_V_per_m2": -2.26, "asymmetry": 0.38, "Vzz_axis": "along b", "isotope": "61Ni", "quadrupole_coupling_size_MHz": 8.87, "highest_NQR_line_MHz": 4.54}, "Sn1": {"Vzz_1e21_V_per_m2": 18.4, "asymmetry": 0.13}, "Sn2": {"Vzz_1e21_V_per_m2": -12.8, "asymmetry": 0.31}, "Sn3": {"Vzz_1e21_V_per_m2": 14.5, "asymmetry": 0.21}}}, "ground_state": {"method": "r²SCAN", "program": "our DFT code", "energy_above_hull_meV_per_atom": 15, "magnetic_order": "none"}, "notes_on_the_results": {"notes": ["By Löwdin's projections, Ni's d orbitals hold 8.92 electrons, and dxy + dx²−y² − (dxz + dyz)/2 − dz² is −0.03, with z along the axis of Vzz. These counts move charge from anions to cations, so they compare only between sites with like neighbours, and to about 0.03 electron. A positive imbalance makes Vzz more positive, but uneven p orbitals, which aren't counted, often outweigh it.", "At Y1, Y2, Y3, Sn1, Sn2 and Sn3, a coarser mesh of k-points may change the gradient by up to a quarter, or by 0.04 × 10²¹ V/m² where it is small."]}, "run_times": {"this_property": ["Our DFT code, r²SCAN single point with electric field gradients, 2 runs (14 atoms): 19 s (288 k-points) and 36 s (588 k-points) on 16 vCPUs (AMD EPYC).", "Our DFT code, r²SCAN single point (14 atoms, 288 k-points): 23 s on 16 vCPUs (AMD EPYC).", "Together these used 21 vCPU-minutes."]}}